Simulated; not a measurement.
{"formula": "Sn2P2Se6", "space_group": "P2_1/c", "property": "Mössbauer parameters", "of": {"nucleus": "119Sn"}, "method": {"name": "r²SCAN+rVV10", "program": "dft", "known_error": "In our tests its isomer shifts missed 27 measured ones by 0.12 mm/s on average, and its splittings were typically a quarter off, and too large for tin(II)."}, "notes": ["The parameters are for atoms at rest. Velocities are for the γ ray of 23.87 keV. The splitting has the sign of eQVzz, for the excited level's tabulated quadrupole moment Q of −132 mb (Stone, IAEA, INDC(NDS)-0833, 2021).", "The isomer shift is against CaSnO₃ or SnO₂, from the density at the nucleus by a straight line that is fitted to the measured shifts of 27 sites. How well it ranks similar crystals hasn't been tested.", "Spin–orbit coupling is left out, which can move the gradients at and beside Sn. In our tests it moved some heavy elements' by next to nothing, and Bi's in Bi₂Se₃ by over half.", "The remaining notes are on the crystal's structure and ground state.", "The gap in r²SCAN+rVV10 is typically 20 to 30% too narrow, by our tests."], "values": {"sites": {"Sn": {"isomer_shift_mm_per_s": 3.8, "quadrupole_splitting_mm_per_s": 0.6, "Vzz_1e21_V_per_m2": -6.99, "asymmetry": 0.52, "Vzz_axis": "at 22° to its shortest bond (to Se)"}}}, "structure": {"cell": {"a": 6.852, "b": 7.673, "c": 11.909, "beta": 124.36}, "sites": [["Sn", "4e", 0.2482, 0.128, 0.2891], ["P", "4e", 0.1224, 0.6062, 0.0673], ["Se", "4e", 0.1048, 0.1881, 0.9412], ["Se", "4e", 0.2912, 0.6985, 0.9646], ["Se", "4e", 0.3783, 0.0065, 0.7669]], "relaxed_in": "r²SCAN+rVV10", "starting_structure": "a measured one from the Crystallography Open Database"}, "ground_state": {"method": "r²SCAN+rVV10", "program": "dft", "energy_above_hull_meV_per_atom": 12, "magnetic_order": "none"}, "notes_on_the_results": {"notes": ["By Löwdin's projections, Sn's valence shell holds 1.92 s and 1.66 p electrons, of which the p orbital along the axis of Vzz holds 0.60 electrons, and the two across it 0.53 each on average. These counts move charge from anions to cations, so they compare only between sites with like neighbours, and to about 0.03 electron. In our tests an imbalance of under 0.2 electron followed the gradient poorly. In a few test crystals an s electron was worth about +3.6 mm/s of shift, and a p electron −0.4."]}, "run_times": {"this_property": ["r²SCAN+rVV10 single point with electric field gradients (20 atoms, 72 k-points): 19 s on 16 vCPUs (AMD EPYC).", "r²SCAN+rVV10 single point (20 atoms, 72 k-points): 27 s on 16 vCPUs (AMD EPYC).", "Together these used 12 vCPU-minutes."]}}